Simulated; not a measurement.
{"formula": "MnRh3H4", "space_group": "Pm-3m", "property": "optical response and colour of a metal", "method": {"name": "r²SCAN", "program": "dft", "known_error": "In our tests on 21 metals, its reflectance near 633 nm missed the measured one by 4 percentage points in the median, but by 19 to 28 in copper, TiN and AuAl₂, and in an earlier test by 38 in VN."}, "notes": ["The spectrum is that of independent particles, without local fields or spin–orbit coupling. The free electrons' damping isn't calculated, but taken as 0.1 eV. The transitions between bands are smeared by 0.1 eV, and their lifetimes, which would smooth peaks and dips, are left out.", "A reflectance is a flat surface's at normal incidence, and the colour is that of its mirror reflection in daylight. They and ε are means over polarisations. The film is free-standing and has that mean ε, and the sunlight is AM1.5G. The sphere is far smaller than the wavelength, and a value for a range is a mean over photon energy.", "These are the figures of the magnetic order that is given, and can change much with that order. The plasma energy and colour can be far off if the moments are false.", "The lowest plasmon is taken as the first energy at which ε₁ rises through zero with an ε₂ under 2, or under 5 if that zero is sharp. The strongest peak of energy loss can lie far higher. Over 8 eV ε₁ often grazes zero, so the plasmon can be many eV wide, and another zero could have counted. Its energy hasn't been tested against measurement.", "The remaining notes are on the crystal's structure and ground state.", "r²SCAN can give a metal moments that are too large, or that the real one lacks, and can choose the wrong order."], "values": {"unscreened_plasma_energy_of_free_electrons_eV": 4.54, "lowest_plasmon_eV": 17.61, "interband_onset_eV": null, "reflectance_percent": {"450 nm": 58, "550 nm": 58, "633 nm": 57, "650 nm": 56}, "permittivity_at_633_nm": {"ε1": 2.4, "ε2": 26}, "interband_ε2": {"0.5 eV": 19, "0.75 eV": 28, "1 eV": 38, "1.25 eV": 33, "1.5 eV": 24, "2 eV": 26, "3 eV": 15, "5 eV": 4.5}, "colour_CIELAB": {"L*": 80, "a*": 0, "b*": 0, "C*": 0}, "sunlight_absorbed_by_an_opaque_piece_percent": 42, "daylight_through_a_10_nm_film_percent": 18, "absorption_of_a_small_sphere_in_water_um2_per_um3": {"400 to 700 nm": 13, "700 to 1350 nm": 4.6}, "mean_interband_ε2_from_800_to_2500_nm": 29}, "structure": {"cell": {"a": 4.013}, "sites": [["Mn", "1a", 0, 0, 0], ["Rh", "3c", 0, 0.5, 0.5], ["H", "1b", 0.5, 0.5, 0.5], ["H", "3d", 0.5, 0, 0]], "relaxed_in": "r²SCAN", "starting_structure": "a calculated one from the Alexandria database"}, "ground_state": {"method": "r²SCAN", "program": "dft", "energy_above_hull_meV_per_atom": 0, "magnetic_order": "ferromagnetic"}, "notes_on_the_results": {"notes": ["The mean ε₁ first rises through zero at 0.70 eV, but with an ε₂ of 32 that is too damped to count as a plasmon. The lowest zero that is sharp, or has little loss, is the plasmon at 17.61 eV.", "Up to 8 eV, the mean ε₂ of the transitions between bands has a local peak of 38 at 1.0 eV. It is already over 1 at 0.3 eV, the lowest energy that is looked at, so no onset is given. A clear window, in which it stays under 1 just above the plasmon, is looked for only where the plasmon lies under 5 eV.", "The absorption of a small sphere of it in water has no strong, clear peak between 0.5 and 5 eV, but rises to 99 μm² per μm³ by 5 eV. The sphere's plasmon needs ε₁ near −3.5 and a small ε₂."]}, "run_times": {"this_property": ["r²SCAN single point with independent-particle optics (8 atoms, 1,372 k-points, 85 bands, k·p interpolation between the k-points, spin-polarised): 1.7 min on 4 vCPUs (Intel Xeon)."]}}